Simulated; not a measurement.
{"formula": "LiCoO2", "space_group": "R-3m", "property": "the elastic constants, and the bulk, shear and Young's moduli", "method": {"name": "small strains, starting from the crystal as relaxed in optB86b-vdW", "program": "VASP 6.6.1", "run_in": "optB86b-vdW", "as_run": ["VASP strained the relaxed crystal, in optB86b-vdW."], "by_quantity": ["bulk modulus: optB86b-vdW, Hill's mean"], "in_general": "The cell is strained slightly along each independent direction, its atoms are relaxed, and the elastic constants are read from the stresses, in the ground state's own method and magnetic order. The moduli are Hill's means for a dense polycrystal at 0 K. They say how a perfect crystal gives at first, and nothing of when it yields or breaks. Our DFT code, VASP or ABINIT gives the forces and stresses, and our own scripts fit the constants to them. Outside our DFT code they also relax the atoms, and they correct VASP's stress for its cutoff."}, "notes": ["VASP strained the relaxed crystal, in optB86b-vdW."], "structure": {"cell": {"a": 2.833, "c": 13.857}, "sites": [["Li", "3a", 0, 0, 0], ["Co", "3b", 0, 0, 0.5], ["O", "6c", 0, 0, 0.2397]], "relaxed_in": "optB86b-vdW", "starting_structure": "a measured one from the Crystallography Open Database"}, "values": {"bulk_modulus_in_GPa": 155, "shear_modulus_in_GPa": 93, "Young's_modulus_in_GPa": 232}, "notes_on_the_results": {"notes": ["Elastic constants in GPa (atoms relaxed under strains of about 1%, x along a and y in the plane of a and b): C₁₁ = 361, C₁₂ = 106, C₁₃ = 71.3, C₃₃ = 226, C₄₄ = 64.6, C₁₄ = −1.4.", "A polycrystal, by Hill's mean: bulk modulus 155 GPa, shear modulus 92.9 GPa, Young's modulus 232 GPa, Poisson's ratio 0.25."]}, "run_times": {"this_calculation": ["The learned potential PET-OMat, finite-difference Hessian to precondition DFT's relaxation, 4 runs (4 atoms): 7 to 9 s each on 4 vCPUs (AMD EPYC), summing to 33 s.", "VASP, optB86b-vdW relaxation in a fixed cell for the elastic constants, 4 runs (4 atoms, 500 k-points, 3 steps): 65 s to 7.1 min each on 16 vCPUs, summing to 16 min.", "Together these used 4.4 vCPU-hours."]}}